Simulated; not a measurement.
{"formula": "HfGe2O6", "space_group": "C2/c", "property": "point defect", "of": {"defect": "O vacancy", "site": ["O", "8f", 0.134, 0.4913, 0.953]}, "method": {"name": "HSE06 supercell at one k-point, with the atoms held where r²SCAN left them after a search in PBEsol, and corrected for its size", "program": "VASP 6.6.1, with our DFT code for the band gap and the permittivities, and pydefect 0.10.1 for the correction", "known_error": "Seven anion vacancies' levels were 0.5 eV from measured ones on average."}, "notes": ["Only the nearest neighbours are listed, so longer bonds may be left out.", "The remaining notes are on the crystal's structure and ground state.", "The gap in r²SCAN is typically 20 to 30% too narrow, by our tests."], "caution": "Some of these results are doubtful; see the notes after them.", "structure": {"cell": {"a": 10.187, "b": 9.296, "c": 5.649, "beta": 109.46}, "sites": [["Hf", "4e", 0, 0.107, 0.25], ["Ge", "8f", 0.2012, 0.417, 0.2505], ["O", "8f", 0.1147, 0.0627, 0.6298], ["O", "8f", 0.134, 0.4913, 0.953], ["O", "8f", 0.1456, 0.2405, 0.2303]], "relaxed_in": "r²SCAN", "starting_structure": "a calculated one from the Alexandria database"}, "values": {"host_band_gap_eV": 5.96, "stable_charges": [2, 0, -2], "further_charges_may_be_stable": true, "transition_levels": [{"charges": "+2/0", "above_valence_band_eV": 2.99, "below_conduction_band_eV": 2.98}, {"charges": "0/-2", "above_valence_band_eV": 5.06, "below_conduction_band_eV": 0.9}]}, "ground_state": {"method": "r²SCAN", "program": "our DFT code", "energy_above_hull_meV_per_atom": 63, "magnetic_order": "none"}, "notes_on_the_results": {"notes": ["Charges from +2 to −2 were calculated, in a supercell of 72 atoms whose images lie 10.2 Å apart. There, at one mean-value k-point, away from Γ, VASP relaxed 16 defect structures with PBEsol, and then, with r²SCAN, the best at each charge that the defect held. A relaxation stops, often at its first step in the second functional, once it is predicted to gain under 4 meV more in the first or 8 meV in the second, and that gain is counted. One that runs out of steps may have up to 50 meV left. The size correction (after Kumagai and Oba) uses a static permittivity of 7.5 to 9.1 by axis. Of three sites it is on the one that is lowest at a charge of +2, by 0.84 and 1.47 eV in PBEsol. Its other charges were started only there, and on another site its levels may differ.", "VASP then ran HSE06 on five of the defect's structures and on the perfect cell, with the atoms held. Those are the states that were stable in r²SCAN or might become so, and the hybrid hasn't tested any other charge. The valence-band top is the perfect cell's highest level, moved by r²SCAN's step from its k-point to the true top, and the gap of 6.0 eV is HSE06's by our DFT code. These values leave out spin–orbit coupling, which hardly changes the ground state's gap.", "As the Fermi level rises through the gap, the defect's charge goes from +2 to 0, then −2. (+2/0) lies 2.99 eV above the valence-band top and 2.98 eV below the conduction-band bottom. It takes more than one electron at once (negative U), and there the charge +1 lies 1.18 eV higher. (0/−2) lies 5.06 eV above the valence-band top and 0.90 eV below the conduction-band bottom. It takes more than one electron at once, but there the charge −1 lies 0.01 eV higher, so near that a negative U isn't shown.", "Counting from the valence-band top, the study from r²SCAN's energies, in the same gap, has (+2/0) at 2.88 eV; (0/−1) at 4.92 eV; (−1/−2) at 5.00 eV.", "At a charge of +2, one Ge atom nearby moves 1.4 Å away from the site, and then has 4 O at 1.73 to 1.90 Å, while one other Ge atom moves 0.8 Å away from the site. At a charge of 0, its 2 nearest Ge (at first 1.74 Å away) move by 0.2 to 0.4 Å inwards. At a charge of −2, its 2 nearest Ge (at first 1.74 Å away) move by up to 0.2 Å inwards.", "HSE06 often makes so wide a gap too narrow, by a few tenths of an eV or, in the widest, by over 2 eV, so levels may lie further from one edge or both than is given, and one just inside the true gap may be missed."]}, "run_times": {"this_property": ["Our DFT code, r²SCAN single point (18 atoms, 36 k-points): 16 s on 4 vCPUs (Intel Xeon Platinum 8259CL).", "Our DFT code, HSE06 single point (18 atoms, 24 k-points): 44 s on 16 vCPUs (AMD EPYC).", "Our DFT code, r²SCAN single point with band energies (18 atoms, 75 k-points, bands at 4 k-points): 16 s on 4 vCPUs (AMD EPYC).", "Our DFT code, r²SCAN DFPT Γ-point phonons, permittivity and Born charges with their ground state (18 atoms, 36 k-points, further k-points of its own for the field's response): 46 s on 16 vCPUs (AMD EPYC).", "pydefect, finite-size charge corrections, 20 runs: 2 to 3 s each on 4 vCPUs, summing to 52 s.", "Its runs, timed or not, include those on the perfect crystal, and the semilocal search for the defect's structures."]}}